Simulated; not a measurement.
{"formula": "Zn2TeS", "space_group": "P-4m2", "property": "lattice thermal conductivity", "of": {"temperature_K": 600}, "method": {"name": "the phonons' Boltzmann equation with three-phonon, four-phonon and isotope scattering, and wave-like tunnelling between branches, on forces from r²SCAN", "program": "The DFT code, phono3py 4.13 and FourPhonon 1.3, with our own scripts for the force constants", "known_error": "In our tests near 300 K, some in PBEsol, crystals that were too anharmonic for this method or had imaginary modes came out at 0.3 to 4 times the measured value."}, "notes": ["Te and S are ordered here on sites with like surroundings, over which a real sample may mix them at random. The conductivity is the ordered model's. Scattering by disorder is left out, so the disordered alloy's may be several times lower, above all where it mixes unlike masses.", "Wavevectors q are in the reciprocal axes of the conventional cell.", "The values leave out spin–orbit coupling.", "The remaining notes are on the crystal's structure and ground state.", "The gap in r²SCAN is typically 20 to 30% too narrow, by our tests.", "With spin–orbit coupling a gap in r²SCAN is usually too narrow, so it needn't be nearer the real one than the gap without."], "caution": "Some of these results are doubtful; see the notes after them.", "structure": {"cell": {"a": 4.081, "c": 5.728}, "sites": [["Zn", "2g", 0, 0.5, 0.2813], ["Te", "1a", 0, 0, 0], ["S", "1c", 0.5, 0.5, 0.5]], "relaxed_in": "r²SCAN", "starting_structure": "a calculated one from the Open Quantum Materials Database"}, "values": {"conductivity_W_per_m_K": null}, "ground_state": {"method": "r²SCAN", "program": "dft", "energy_above_hull_meV_per_atom": 68, "magnetic_order": "none"}, "notes_on_the_results": {"notes": ["The conductivity isn't settled, since in displacements as large as thermal motion's at 600 K the cubic forces are 30.0% of the harmonic ones, and we trust force constants of the lattice at rest only up to 30%. Its phonons' widths are on average 5.0% of their frequencies. The fitted force constants give no imaginary phonon.", "The solution itself came to 5.37 W/(m K), as a mean over directions. That and the figures below may be far off, and count as no values. In our tests, crystals that were too anharmonic mostly came out at 0.4 to 0.9 times their measured conductivities, but CuI at 4 times. The force constants were fitted to the forces in 128 randomly displaced supercells, with Born charges found by perturbation theory with r²SCAN.", "By direction, the solution came to 5.72 W/(m K) in the plane of a and b, and 4.67 along c.", "The heat capacity is 1.71 MJ/(m³ K). In displacements as large as classical thermal motion's, the cubic forces are 30% of the harmonic ones. The strongest bonds set that figure, which says little of a loosely held atom. Over all the modes, most of which carry little heat, the phonons' widths are on average 5.0% of their frequencies. Four-phonon collisions make 29% of the scattering of those that carry the heat.", "Half of the heat is carried by phonons below 41 cm⁻¹, and nine tenths below 68, in a spectrum that reaches 297 and whose widest gap runs from 214 to 249. Half is carried by free paths of over 72 nm, in modes that hold 0.96% of the heat capacity. Half is carried by phonons that are faster than 2.2 km/s, and half by those that live longer than 30 ps. These medians follow whichever modes still carry the heat, so more scattering can raise them.", "By frequency, in steps of 10 cm⁻¹ from zero, the shares of the heat are 2, 13, 16, 17, 21, 15, 7, 3, 1 and 1%, with 5% above 100. By branch, counted from the lowest at each wavevector, the first 6 carry 37, 30, 24, 2, 4 and 1%, and the other 6 together 0%.", "These are the 8 modes with the largest shares of the heat on this mesh of 3,757 wavevectors, each with its number of equivalent wavevectors, its frequency, speed and lifetime, and their joint share: branch 3 at q = (1/17, 0, 0), ×4, 22 cm⁻¹, 4.5 km/s, 93 ps, 3.2%; branch 1 at q = (1/17, 0, 0), ×4, 9 cm⁻¹, 1.9 km/s, 430 ps, 2.5%; branch 2 at q = (1/17, 0, 1/13), ×8, 15 cm⁻¹, 2.3 km/s, 140 ps, 2.1%; branch 3 at q = (0, 0, 1/13), ×2, 18 cm⁻¹, 4.0 km/s, 170 ps, 2.1%; branch 3 at q = (1/17, 0, 1/13), ×8, 31 cm⁻¹, 4.7 km/s, 33 ps, 2.0%; branch 3 at q = (1/17, 1/17, 1/13), ×8, 36 cm⁻¹, 4.2 km/s, 42 ps, 1.8%; branch 3 at q = (1/17, 1/17, 0), ×4, 28 cm⁻¹, 4.0 km/s, 77 ps, 1.8%; branch 1 at q = (1/17, 0, 1/13), ×8, 14 cm⁻¹, 2.0 km/s, 140 ps, 1.6%. The modes nearest Γ also stand for the longer waves that the mesh misses, so their shares, and those of the lowest frequencies, depend on the mesh. The four-phonon rates are sampled at random, so the lifetime and share of a mode that is scattered mostly that way can be far off.", "It would be 47% higher without four-phonon scattering, 2% higher with one isotope of each element, and 1% lower by relaxation times, which treat every collision as resisting the flow. Tunnelling between modes gives 2% of it, or 0.12 W/(m K), which is left out of the shares of the heat above. Our own correction for the longest sound waves, which phono3py's mesh samples poorly, gives 10% of the conductivity. In grains of 100 nm, whose walls scatter every phonon, it is 3.02 W/(m K), or 56% as much. That includes 0.12 W/(m K) of tunnelling, which was calculated again with the walls' scattering added to the modes' widths. Of the heat in those grains, tunnelling aside, half is carried below 49 cm⁻¹ and nine tenths below 87, and the lowest three branches carry 86%. With tunnelling, the conductivity within such a grain is 3.31 W/(m K) along a, 3.31 along b and 2.46 along c.", "By the fitted force constants, the lowest optical mode at Γ is 71 cm⁻¹, moving the atoms mostly perpendicular to c, with 72% of its kinetic energy on Zn, 18% on Te and 10% on S; and the lowest mode of the waves that double the cell, at R, is 46 cm⁻¹, moving the atoms mostly perpendicular to c, with 65% of its kinetic energy on Te and 35% on Zn. A mode can be low because its atoms are heavy, so these shares needn't show which atom is held most loosely.", "At 600 K its phonons are strongly damped. Heat then also shifts their frequencies, which is left out, and can change the value by a third or more.", "A separate calculation of its harmonic spectrum, by frozen waves, found no imaginary mode at its own wavevectors."]}, "run_times": {"this_property": ["Drawing of randomly displaced supercells: 1 s on 4 vCPUs (AMD EPYC).", "r²SCAN single point, 116 runs: from 8 s (16 atoms, 2×2×2 k-mesh) to 26 s (28 atoms, 12 k-points) on 4 vCPUs (AMD EPYC), summing to 31 min.", "r²SCAN single point, 16 runs: from 7 s (32 atoms, 12 k-points) to 19 s (32 atoms, 3×3×3 k-mesh) on 16 vCPUs (AMD EPYC), summing to 2.9 min.", "r²SCAN DFPT permittivity and Born charges with their ground state (4 atoms, 256 k-points, 864-point k-mesh for the density and further k-points of its own for the field's response): 43 s on 4 vCPUs (AMD EPYC).", "phono3py and FourPhonon, phonon Boltzmann transport with three-phonon scattering and randomly sampled four-phonon processes, after a fit of force constants to given forces (4 atoms, 3,757 three-phonon q-points): 2.5 min on 16 vCPUs (AMD EPYC).", "Together these used 3.6 vCPU-hours."]}}